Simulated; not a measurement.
{"formula": "Cs2LiAgCl4", "space_group": "P4mm", "property": "electric field gradients and quadrupole couplings", "method": {"name": "r²SCAN+rVV10", "program": "dft", "known_error": "In our tests on 74 crystals, 83 quadrupole couplings of various elements lay typically 10% from the measured ones, and within 25% four times in five, though small ones can be far off."}, "notes": ["The gradients are for atoms at rest. Vzz is the tensor's principal value of largest size. A coupling is the size of eQVzz/h, for the isotope's tabulated quadrupole moment Q (Stone, IAEA, INDC(NDS)-0833, 2021). A site's number counts its element's sites in the structure's order.", "The remaining notes are on the crystal's structure and ground state.", "r²SCAN+rVV10 puts Cu's and Ag's filled d levels too high, so such a compound's gap is typically 1 to 2 eV too narrow, and can close."], "structure": {"cell": {"a": 4.935, "c": 9.604}, "sites": [["Cs", "1a", 0, 0, 0], ["Cs", "1b", 0.5, 0.5, 0.4054], ["Li", "1a", 0, 0, 0.6051], ["Ag", "1b", 0.5, 0.5, 0.7947], ["Cl", "1a", 0, 0, 0.3632], ["Cl", "1b", 0.5, 0.5, 0.0549], ["Cl", "2c", 0.5, 0, 0.6838]], "relaxed_in": "r²SCAN+rVV10", "starting_structure": "a calculated one from the Open Quantum Materials Database"}, "values": {"sites": {"Cs1": {"Vzz_1e21_V_per_m2": 1.74, "asymmetry": 0.0, "isotope": "133Cs", "quadrupole_coupling_size_MHz": 0.144, "highest_NQR_line_MHz": 0.031}, "Cs2": {"Vzz_1e21_V_per_m2": 1.27, "asymmetry": 0.0, "isotope": "133Cs", "quadrupole_coupling_size_MHz": 0.105, "highest_NQR_line_MHz": 0.023}, "Li": {"Vzz_1e21_V_per_m2": -0.03, "asymmetry": 0.0, "isotope": "7Li", "quadrupole_coupling_size_MHz": 0.029, "highest_NQR_line_MHz": 0.014}, "Ag": {"Vzz_1e21_V_per_m2": -2.2, "asymmetry": 0.0}, "Cl1": {"Vzz_1e21_V_per_m2": 2.16, "asymmetry": 0.0, "Vzz_axis": "along c (towards a neighbouring Li)", "isotope": "35Cl", "quadrupole_coupling_size_MHz": 4.26, "highest_NQR_line_MHz": 2.13}, "Cl2": {"Vzz_1e21_V_per_m2": 6.84, "asymmetry": 0.0, "Vzz_axis": "along c (towards a neighbouring Ag)", "isotope": "35Cl", "quadrupole_coupling_size_MHz": 13.5, "highest_NQR_line_MHz": 6.76}, "Cl3": {"Vzz_1e21_V_per_m2": 2.58, "asymmetry": 0.03, "Vzz_axis": "at right angles to c", "isotope": "35Cl", "quadrupole_coupling_size_MHz": 5.09, "highest_NQR_line_MHz": 2.55}}}, "ground_state": {"method": "r²SCAN+rVV10", "program": "dft", "energy_above_hull_meV_per_atom": 9, "magnetic_order": "none"}, "notes_on_the_results": {"notes": ["By Löwdin's projections, Cl1's p orbital along the axis of Vzz holds 1.86 electrons, and the two across it 1.85 each on average; Cl2's p orbital along the axis of Vzz holds 1.78 electrons, and the two across it 1.86 each on average; Cl3's p orbital along the axis of Vzz holds 1.84 electrons, and the two across it 1.88 each on average. These counts move charge from anions to cations, so they compare only between sites with like neighbours, and to about 0.03 electron. In our tests an imbalance of under 0.2 electron followed the gradient poorly."]}, "run_times": {"this_property": ["r²SCAN+rVV10 single point with electric field gradients (8 atoms, 192 k-points): 10 s on 4 vCPUs (AMD EPYC).", "r²SCAN+rVV10 single point (8 atoms, 192 k-points): 10 s on 4 vCPUs (AMD EPYC).", "Together these used 80 vCPU-seconds."]}}